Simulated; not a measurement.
{"formula": "Sr3Ag3Ga8", "space_group": "Immm", "property": "orbital make-up of the electronic states", "method": {"name": "r²SCAN, with Löwdin's projections of the states", "program": "our DFT code", "known_error": "In our tests on 61 crystals, our DFT code and VASP agreed within 0.05 eV on a centre and 1 point on a share nine times in ten, but another choice of orbitals often changes a share by 10 to 60% of itself, and typically moves a centre by 0.1 eV, or by 0.3 for an early metal's d and 0.7 for a metal's p."}, "notes": ["Our DFT code projects the states on free atoms' orbitals, made orthogonal by Löwdin's method, and our own script averages over energy, so counts and shares are approximate.", "A shell's centre is the mean energy of the middle 80% of its filled states, over all its element's atoms, and its marks are the means around their 10% and 90% points. Its count includes its share of the bonds, so a formally empty shell has one too.", "Energies are from the Fermi level, and states are counted down to −12 eV, or −17 for Ga 4s and Ga 4p. A shell may have gaps between its marks, so its centre is a mean and needn't be a level. Weight in a distant band can pull a mark far out, and the centre too.", "Densities of states are of both spins, and are converged to about 5%, except beside narrow peaks and in dips. Those at the Fermi level are averaged over about 0.1 eV, so beside a steep edge they take in its tail.", "The rest of the states lies in shells that aren't named, such as most elements' outer s, or in no orbital, as between the atoms. Most metals' empty p shells aren't projected on, so their neighbours' counts and shares take in part of that weight.", "The empty d shell of Sr is projected on for the shares, and not for the counts.", "The d shell of Sr is wide enough to take in part of the neighbours' states, so its weight at the Fermi level can be too high."], "values": {"filled_shells": {"Ag 4d": {"electrons_per_atom": 9.8, "centre_eV": -5.01, "lower_mark_eV": -5.8, "upper_mark_eV": -4.1}, "Ga 4s": {"electrons_per_atom": 1.2, "centre_eV": -6.35, "lower_mark_eV": -9.1, "upper_mark_eV": -2.2}, "Ga 4p": {"electrons_per_atom": 2.4, "centre_eV": -2.78, "lower_mark_eV": -7.1, "upper_mark_eV": -0.6}}, "states_at_the_fermi_level_per_eV_per_atom": 0.32, "mean_states_per_eV_per_atom_in_ranges_from_the_fermi_level": {"−1.5 to 0 eV": 0.43, "−0.3 to 0 eV": 0.36, "0 to 0.3 eV": 0.27, "0 to 1.5 eV": 0.27}, "shares_at_the_fermi_level_percent": {"Ga 4p": 53, "Sr 4d": 26, "Ga 4s": 7, "Ag 4d": 4, "the rest": 10}, "states_at_the_fermi_level_per_eV_per_atom_of_its_element": {"Sr 4d": 0.39, "Ag 4d": 0.053, "Ga 4s": 0.041, "Ga 4p": 0.3}}, "structure": {"cell": {"a": 4.42, "b": 10.003, "c": 13.23}, "sites": [["Sr", "2a", 0, 0, 0], ["Sr", "4i", 0, 0, 0.3061], ["Ag", "2d", 0.5, 0, 0.5], ["Ag", "4h", 0, 0.2066, 0.5], ["Ga", "8l", 0, 0.2753, 0.141], ["Ga", "8l", 0, 0.3666, 0.3355]], "relaxed_in": "r²SCAN", "starting_structure": "a calculated one from the Alexandria database"}, "ground_state": {"method": "r²SCAN", "program": "our DFT code", "energy_above_hull_meV_per_atom": 29, "magnetic_order": "none"}, "notes_on_the_results": {"notes": ["Within 1.5 eV of the Fermi level the density of states, per eV and atom and averaged over about 0.1 eV, is highest (0.59) at −0.95 eV. It stays above half of that from −2.23 to +0.08 eV, which reaches beyond those 1.5 eV. Within 1.5 eV of the Fermi level it is lowest (0.21) at +0.55 eV."]}, "run_times": {"this_property": ["Our DFT code, r²SCAN single point with density of states, 2 runs (14 atoms, 9×9×9 k-mesh, 16×16×16 k-mesh for the density of states): 1.9 to 2.1 min each on 16 vCPUs (AMD EPYC).", "Of these, the runs added for the analysis of the shells (methods run: r²SCAN) used 33 vCPU-minutes.", "Of these, the runs added for the analysis of the Fermi level (methods run: r²SCAN) used 30 vCPU-minutes.", "A calculation may also rest on runs that weren't added for it."]}}